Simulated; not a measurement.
{"formula": "Cu2Al2Te3Se", "space_group": "C2", "property": "surface energy and band edges", "of": {"face": "(1 1 0)", "terminations": ["Se, with Al at 0.62 Å beneath it as cut", "Cu, with Te at 0.71 Å and Cu at 1.26 Å beneath it as cut"]}, "method": {"name": "r²SCAN+rVV10 on a slab, with HSE06 for the band edges that are marked so", "program": "dft", "known_error": "In our tests on ten faces, ionisation energies were on average 0.4 eV off in HSE06 and 0.8 in r²SCAN, and up to 1.1 and 1.7 too low (MgO), and seven faces' affinities 0.3 and 0.4 eV off on average, and up to 0.9 and 1.2; the surface energy is untested."}, "notes": ["The cut breaks 5.2 Cu–Se (2.43 Å), 2.6 Al–Te (2.61 Å) and 2.6 Cu–Te (2.56 Å) bonds per nm², for the two new faces together.", "The slab's two sides differ, so its energy and stress are their means, and any pair of numbers is in the order of the terminations.", "The slab is bare and stoichiometric. A learned potential (PET-OMat) chose its cut and starting positions, from which r²SCAN+rVV10 relaxed it, with its middle held. A reconstruction may have been missed.", "The values leave out spin–orbit coupling.", "The remaining notes are on the crystal's structure and ground state.", "r²SCAN+rVV10 puts Cu's and Ag's filled d levels too high, so such a compound's gap is typically 0.6 to 1.1 eV too narrow, and can close."], "caution": "Some of these results are doubtful; see the notes after them.", "structure": {"cell": {"a": 13.076, "b": 5.901, "c": 5.909, "beta": 116.39}, "sites": [["Cu", "4c", 0.1195, 0, 0.8569], ["Al", "4c", 0.1204, 0.474, 0.3827], ["Te", "2a", 0, 0.7421, 0], ["Te", "4c", 0.2498, 0.7359, 0.7594], ["Se", "2b", 0, 0.236, 0.5]], "relaxed_in": "r²SCAN+rVV10", "starting_structure": "a calculated one from the Open Quantum Materials Database", "slab": {"atoms": 32, "thickness_A": 21.1, "surface_cell": {"a": 5.91, "b": 7.17, "gamma": 113.9}}}, "values": {"mean_surface_energy_J_per_m2": 0.55, "ionisation_energy_eV": [5.11, 4.95], "electron_affinity_eV": [3.69, 3.53], "ionisation_energy_hse06_eV": [5.56, 5.4], "electron_affinity_hse06_eV": [3.52, 3.35], "mean_tensile_surface_stress_averaged_over_directions_N_per_m": 0.1, "outer_atoms_move_out_from_slab_middle_A": [{"Se": -0.15}, {"Cu": -1.16}]}, "ground_state": {"method": "r²SCAN+rVV10", "program": "dft", "energy_above_hull_meV_per_atom": 13, "magnetic_order": "none"}, "notes_on_the_results": {"notes": ["Relaxing forms new Cu–Cu bonds of 2.63 Å.", "It moves Cu atoms by up to 1.5 Å, so the values are of a face that has rearranged, and may no longer end as it was cut.", "Another cut of this face gives 0.55 J/m², as the mean of its two sides."]}, "run_times": {"this_property": ["The learned potential PET-OMat, first guess at the structure, which DFT may not use (8 atoms): 10 s on 4 vCPUs (Intel Xeon).", "The learned potential PET-OMat, screening and relaxations of candidate slabs, 3 runs (at most 128 atoms): from 38 s (1 face) to 3.4 min (15 faces) on 16 vCPUs, summing to 4.9 min.", "r²SCAN+rVV10 single point, 12 runs (12 k-points, cell with vacuum): from 18 s (24 atoms) to 31 s (32 atoms) on 16 vCPUs (AMD EPYC), summing to 4.9 min.", "r²SCAN+rVV10 single point, 7 runs: from 12 s (8 atoms, 60 k-points) to 44 s (24 atoms, 6 k-points, cell with vacuum) on 4 vCPUs (AMD EPYC), summing to 3.1 min.", "r²SCAN+rVV10 relaxation in a fixed cell, 8 runs (9 k-points, cell with vacuum): from 29 s (24 atoms, 5 steps) to 41 s (32 atoms, 5 steps) on 16 vCPUs (AMD EPYC), summing to 4.6 min.", "r²SCAN+rVV10 single point with band energies, 4 runs (32 atoms, 12 k-points, bands at 29 k-points, cell with vacuum): 65 to 73 s each on 16 vCPUs (AMD EPYC), summing to 4.7 min.", "r²SCAN+rVV10 single point with band energies, 2 runs (8 atoms, bands at 1 k-point): 9 s (32 k-points) and 13 s (75 k-points) on 4 vCPUs (AMD EPYC).", "HSE06 single point with band energies (8 atoms, 75 k-points, bands at 3 k-points): 38 s on 16 vCPUs (AMD EPYC).", "HSE06 single point, 4 runs (24 atoms, 6 k-points, cell with vacuum): 8.3 to 9.1 min each on 16 vCPUs (AMD EPYC), summing to 35 min.", "Together these used 15 vCPU-hours.", "These runs were for 4 cuts of its faces together."]}}